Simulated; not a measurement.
{"formula": "Sr3Fe2RhO9", "space_group": "P4/mmm", "property": "Bader charges", "method": {"name": "r²SCAN+U (U = 2.5 eV on Fe), with Bader's analysis of the density", "program": "our DFT code", "known_error": "In our tests on over 100 crystals, our DFT code's and VASP's mean charges of an element differed by 0.01 e in the median, and by about 0.3 e at most, in perchlorates, where our DFT code's match a calculation with all the electrons."}, "notes": ["Sites are numbered by element in the order of the structure's list, and are given only where an element's atoms differ by 0.05 e or more.", "A Bader charge is not an oxidation state: in a salt it's usually smaller, and in an alloy it also counts how the atoms share the space.", "Our own script averages the atoms' charges, and gives any maximum of the density on a bond between two like atoms of a non-metal or metalloid to those atoms.", "Electrons between the atoms, as in an electride, count as an atom's unless the density has a maximum there.", "The remaining notes are on the crystal's structure and ground state.", "r²SCAN+U can choose the wrong magnetic order, or give one to a crystal that really has none."], "caution": "The crystal's structure or ground state is in some doubt; see the notes after the results.", "structure": {"cell": {"a": 3.871, "c": 11.756}, "sites": [["Sr", "1a", 0, 0, 0], ["Sr", "2g", 0, 0, 0.3231], ["Fe", "2h", 0.5, 0.5, 0.1638], ["Rh", "1d", 0.5, 0.5, 0.5], ["O", "1c", 0.5, 0.5, 0], ["O", "2e", 0, 0.5, 0.5], ["O", "2h", 0.5, 0.5, 0.3311], ["O", "4i", 0, 0.5, 0.165]], "relaxed_in": "r²SCAN+U (U = 2.5 eV on Fe)", "starting_structure": "a calculated one, made by putting other elements into a structure from the Materials Project or the Crystallography Open Database and relaxing it with the learned potential PET-OMat"}, "values": {"mean_charges_e": {"Sr": 1.64, "Fe": 1.96, "Rh": 1.76, "O": -1.18}, "charges_of_unlike_sites_e": {"O1": -1.2, "O2": -1.04, "O3": -1.18, "O4": -1.23}, "mean_basin_volumes_Å3": {"Sr": 15.4, "Fe": 6.8, "Rh": 10.0, "O": 11.8}}, "ground_state": {"method": "r²SCAN+U", "program": "our DFT code", "energy_above_hull_meV_per_atom": 26, "magnetic_order": "ferromagnetic"}, "notes_on_the_results": {"notes": ["The remaining notes are on the crystal's structure and ground state.", "Another structure of this formula, one from Alexandria in space group P-3m1, lies 13 meV per atom below the crystal.", "The Fe and Rh ions lie on a symmetry axis and, by a rough count from the net moment, may have their d level partly filled, and no run started from a Jahn–Teller distortion that alternates from ion to ion. So r²SCAN+U could have missed a gap that needs such a distortion, or an order of the orbitals or charges.", "The crystal comes out as a metal with its U, which suits insulators: a U favours moments, and an order of charges or orbitals that would open a gap can be missed.", "The ground state leaves out spin–orbit coupling, which is strong on Rh, and can change or remove the moments, and with them the order and any gap."]}, "run_times": {"this_property": ["Our DFT code, r²SCAN+U single point with Bader charges (15 atoms, 648 k-points, spin-polarised): 52 s on 16 vCPUs (Intel Xeon)."]}}